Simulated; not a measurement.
{"formula": "C8H5CrNO3", "space_group": "P2_1/c", "property": "effective masses", "method": {"name": "r²SCAN+rVV10 without spin–orbit coupling or phonons, as the bare bands' conductivity masses, averaged over each edge's carriers at 300 K", "program": "The DFT code and BoltzTraP2 26.3.1"}, "notes": ["A carrier's mass is the harmonic mean over directions.", "The distance to the next band is the least at one k-point, among the states within 0.1 eV of the edge.", "A density-of-states mass gives the effective density of states at 300 K, and can lie under the conductivity mass where a band isn't parabolic.", "Values are capped at 50 mₑ. A heavier mass is only rough, and the interpolation's noise can make it far too light.", "The remaining notes are on the crystal's structure and ground state.", "In a crystal of molecules, the gap in r²SCAN+rVV10 was typically 35 to 45% narrower than by G₀W₀ in our tests."], "structure": {"cell": {"a": 10.511, "b": 7.438, "c": 10.774, "beta": 112.47}, "sites": [["N", "4e", 0.1529, 0.2294, 0.2518], ["H", "4e", 0.0145, 0.5406, 0.3949], ["H", "4e", 0.0303, 0.6262, 0.8189], ["H", "4e", 0.2382, 0.0161, 0.091], ["H", "4e", 0.3434, 0.1043, 0.3436], ["H", "4e", 0.4017, 0.253, 0.5657], ["Cr", "4e", 0.261, 0.0144, 0.8207], ["C", "4e", 0.0633, 0.1492, 0.7685], ["C", "4e", 0.0882, 0.0574, 0.8894], ["C", "4e", 0.1833, 0.6119, 0.1644], ["C", "4e", 0.213, 0.0901, 0.9985], ["C", "4e", 0.2722, 0.1984, 0.359], ["C", "4e", 0.305, 0.2177, 0.9847], ["C", "4e", 0.3318, 0.6915, 0.4133], ["C", "4e", 0.4163, 0.0354, 0.7846], ["O", "4e", 0.1321, 0.6891, 0.0642], ["O", "4e", 0.3782, 0.6802, 0.9749], ["O", "4e", 0.4852, 0.5492, 0.7386]], "relaxed_in": "r²SCAN+rVV10", "starting_structure": "a measured one from the Crystallography Open Database"}, "values": {"electron_mass_mₑ": 8.6, "electron_masses_by_direction_mₑ": {"along c": 4.5, "normal to the bc plane": 14, "along b": 18}, "electron_density_of_states_mass_mₑ": 6.7, "effective_density_of_conduction_states_at_300_K_per_cm3": 4.3e+20, "conduction_bottom_at": "Γ", "distance_to_the_next_conduction_band_eV": 0.0, "hole_mass_mₑ": "over 50", "hole_masses_by_direction_mₑ": {"at 6° from the normal to the ab plane": "over 50", "across that direction": "over 50"}, "hole_density_of_states_mass_mₑ": 34, "effective_density_of_valence_states_at_300_K_per_cm3": 4.9e+21, "valence_top_at": "Γ", "distance_to_the_next_valence_band_eV": 0.0}, "ground_state": {"method": "r²SCAN+rVV10", "program": "dft", "energy_above_hull_meV_per_atom": 422, "magnetic_order": "none"}, "notes_on_the_results": {"notes": ["Holes, whose edge lies at Γ: 76 mₑ at 6° from the normal to the ab plane and 55 across that direction, with a harmonic mean of 61. Their density-of-states mass, with all bands and valleys, is 33.6 mₑ. Three bands meet at the edge, to within 5 meV.", "The remaining notes are on the crystal's structure and ground state.", "Its volume ends 8% smaller than in the measured structure from which it began. The calculation leaves out thermal and zero-point expansion."], "on_the_method": {"known_error": "We have no test on crystals of molecules or on bands as narrow as its electrons' and holes', whose masses depend strongly on the functional, and whose real carriers often hop as small polarons."}}, "run_times": {"this_property": ["r²SCAN+rVV10 single point with band energies, 6 runs (72 atoms, 18 k-points): from 11 s (bands at 1 k-point) to 2.0 min (bands at 320 k-points) on 16 vCPUs (Intel Xeon), summing to 5.8 min.", "BoltzTraP2, band interpolation and Boltzmann transport (72 atoms, 18 bands, 233 irreducible k-points): 6 s on 4 vCPUs (AMD EPYC).", "Together these used 93 vCPU-minutes."]}}